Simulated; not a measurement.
{"series": "Ions by the loss of Br from CF2BrX, in the gas", "what_changes": "the ligand X", "about": "These values are gathered from the members' own records, and the series may have further members that aren't given here. A pair of members is compared in the methods that have both. The methods disagree on it if two put it in opposite orders, each by more than any stated margin, and it's otherwise too close to tell if one is within that margin. Signs are counted likewise. A percentage is null where the mean size is within the margin. Agreement between methods doesn't show that they're right.", "quantities": [{"quantity": "the threshold at 0 K of dissociative attachment, with the electron on what is lost, in eV", "methods_and_checks": ["A threshold is the least energy that an electron has to bring for the parts at rest, with no barrier or resonance calculated, and a negative one means that the step gives out energy. Single points in PySCF, in a triple-zeta basis with diffuse functions (quadruple zeta for CCSD(T)), on ωB97X-D3(BJ) structures, with a shared spin–orbit shift and, unless the value is vertical, zero-point energy. A member may never have been made. Each ion has the lowest form that any start reached. Other isomers weren't searched for, and may lie lower. Thresholds of attachment aren't checked against measurements."], "members": [{"member": "e⁻ + CHF2Br → CHF2 + Br⁻ (X = H)", "ωB97M-V": -0.31, "PBE0-D3(BJ)": -0.35, "r²SCAN-D4": -0.44, "B2GP-PLYP-D3(BJ)": -0.4, "CCSD(T)": -0.33}, {"member": "e⁻ + CF2ClBr → CF2Cl + Br⁻ (X = Cl)", "ωB97M-V": -0.49, "PBE0-D3(BJ)": -0.58, "r²SCAN-D4": -0.67, "B2GP-PLYP-D3(BJ)": -0.58, "CCSD(T)": -0.52}, {"member": "e⁻ + CF2BrI → CF2I + Br⁻ (X = I)", "ωB97M-V": -0.57, "PBE0-D3(BJ)": -0.65, "r²SCAN-D4": -0.75, "B2GP-PLYP-D3(BJ)": -0.63, "CCSD(T)": -0.59}], "agreement": {"margin": 0.05, "all methods": {"on_each_member's_sign": {"agree": 3, "disagree": 0}, "on_each_pair's_order": {"agree": 2, "disagree": 0, "too_close_to_tell": 1}}, "PBE0-D3(BJ) against ωB97M-V": {"on_each_member's_sign": {"agree": 3, "disagree": 0}, "on_each_pair's_order": {"agree": 3, "disagree": 0}, "mean_difference": -0.07, "mean_absolute_difference_as_percent_of_the_mean_size": 15.3, "mean_absolute_difference_in_changes_between_members_as_percent_of_their_mean_size": 19.2}, "r²SCAN-D4 against ωB97M-V": {"on_each_member's_sign": {"agree": 3, "disagree": 0}, "on_each_pair's_order": {"agree": 3, "disagree": 0}, "mean_difference": -0.163, "mean_absolute_difference_as_percent_of_the_mean_size": 35.8, "mean_absolute_difference_in_changes_between_members_as_percent_of_their_mean_size": 19.2}, "B2GP-PLYP-D3(BJ) against ωB97M-V": {"on_each_member's_sign": {"agree": 3, "disagree": 0}, "on_each_pair's_order": {"agree": 2, "disagree": 0, "too_close_to_tell": 1}, "mean_difference": -0.08, "mean_absolute_difference_as_percent_of_the_mean_size": 17.5, "mean_absolute_difference_in_changes_between_members_as_percent_of_their_mean_size": 11.5}, "CCSD(T) against ωB97M-V": {"on_each_member's_sign": {"agree": 3, "disagree": 0}, "on_each_pair's_order": {"agree": 3, "disagree": 0}, "mean_difference": -0.0233, "mean_absolute_difference_as_percent_of_the_mean_size": 5.1, "mean_absolute_difference_in_changes_between_members_as_percent_of_their_mean_size": 3.8}}}, {"quantity": "the threshold at 0 K of dissociative ionisation, in eV", "methods_and_checks": ["A threshold is the least energy that an electron has to bring for the parts at rest, with no barrier or resonance calculated, and a negative one means that the step gives out energy. Single points in PySCF, in a triple-zeta basis with diffuse functions (quadruple zeta for CCSD(T)), on ωB97X-D3(BJ) structures, with a shared spin–orbit shift and, unless the value is vertical, zero-point energy. A member may never have been made. Each ion has the lowest form that any start reached. Other isomers weren't searched for, and may lie lower. The check that follows covers only the members that are marked as within it. On 16 measured thresholds of dissociative ionisation (of halomethanes, three hydrides and three carbonyls), ωB97M-V is off by a mean of 0.25 eV (2.1%), which passes the limit of 3% that was set beforehand, as do its trends."], "members": [{"member": "e⁻ + CHF2Br → CHF2⁺ + Br + 2 e⁻ (X = H)", "note": "It's within the check.", "ωB97M-V": 11.51, "PBE0-D3(BJ)": 11.69, "r²SCAN-D4": 11.71, "B2GP-PLYP-D3(BJ)": 11.55, "CCSD(T)": 11.6}, {"member": "e⁻ + CF2ClBr → CF2Cl⁺ + Br + 2 e⁻ (X = Cl)", "note": "It's within the check.", "ωB97M-V": 11.12, "PBE0-D3(BJ)": 11.22, "r²SCAN-D4": 11.22, "B2GP-PLYP-D3(BJ)": 11.16, "CCSD(T)": 11.25}, {"member": "e⁻ + CF2BrI → CF2I⁺ + Br + 2 e⁻ (X = I)", "note": "It's within the check.", "ωB97M-V": 10.68, "PBE0-D3(BJ)": 10.76, "r²SCAN-D4": 10.75, "B2GP-PLYP-D3(BJ)": 10.69, "CCSD(T)": 10.74}], "agreement": {"margin": 0.05, "all methods": {"on_each_member's_sign": {"agree": 3, "disagree": 0}, "on_each_pair's_order": {"agree": 3, "disagree": 0}}, "PBE0-D3(BJ) against ωB97M-V": {"on_each_member's_sign": {"agree": 3, "disagree": 0}, "on_each_pair's_order": {"agree": 3, "disagree": 0}, "mean_difference": 0.12, "mean_absolute_difference_as_percent_of_the_mean_size": 1.1, "mean_absolute_difference_in_changes_between_members_as_percent_of_their_mean_size": 12.0}, "r²SCAN-D4 against ωB97M-V": {"on_each_member's_sign": {"agree": 3, "disagree": 0}, "on_each_pair's_order": {"agree": 3, "disagree": 0}, "mean_difference": 0.123, "mean_absolute_difference_as_percent_of_the_mean_size": 1.1, "mean_absolute_difference_in_changes_between_members_as_percent_of_their_mean_size": 15.7}, "B2GP-PLYP-D3(BJ) against ωB97M-V": {"on_each_member's_sign": {"agree": 3, "disagree": 0}, "on_each_pair's_order": {"agree": 3, "disagree": 0}, "mean_difference": 0.03, "mean_absolute_difference_as_percent_of_the_mean_size": 0.3, "mean_absolute_difference_in_changes_between_members_as_percent_of_their_mean_size": 3.6}, "CCSD(T) against ωB97M-V": {"on_each_member's_sign": {"agree": 3, "disagree": 0}, "on_each_pair's_order": {"agree": 3, "disagree": 0}, "mean_difference": 0.0933, "mean_absolute_difference_as_percent_of_the_mean_size": 0.8, "mean_absolute_difference_in_changes_between_members_as_percent_of_their_mean_size": 8.4}}}, {"quantity": "the threshold at 0 K of dissociative attachment, with the electron on what remains, in eV", "methods_and_checks": ["A threshold is the least energy that an electron has to bring for the parts at rest, with no barrier or resonance calculated, and a negative one means that the step gives out energy. Single points in PySCF, in a triple-zeta basis with diffuse functions (quadruple zeta for CCSD(T)), on ωB97X-D3(BJ) structures, with a shared spin–orbit shift and, unless the value is vertical, zero-point energy. A member may never have been made. Each ion has the lowest form that any start reached. Other isomers weren't searched for, and may lie lower. Thresholds of attachment aren't checked against measurements."], "members": [{"member": "e⁻ + CHF2Br → CHF2⁻ + Br (X = H)", "ωB97M-V": 2.17, "PBE0-D3(BJ)": 2.43, "r²SCAN-D4": 2.42, "B2GP-PLYP-D3(BJ)": 2.24, "CCSD(T)": 2.22}, {"member": "e⁻ + CF2ClBr → CF2Cl⁻ + Br (X = Cl)", "ωB97M-V": 0.66, "PBE0-D3(BJ)": 0.88, "r²SCAN-D4": 0.78, "B2GP-PLYP-D3(BJ)": 0.71, "CCSD(T)": 0.7}, {"member": "e⁻ + CF2BrI → CF2I⁻ + Br (X = I)", "ωB97M-V": 0.11, "PBE0-D3(BJ)": 0.36, "r²SCAN-D4": 0.28, "B2GP-PLYP-D3(BJ)": 0.23, "CCSD(T)": 0.17}], "agreement": {"margin": 0.05, "all methods": {"on_each_member's_sign": {"agree": 3, "disagree": 0}, "on_each_pair's_order": {"agree": 3, "disagree": 0}}, "PBE0-D3(BJ) against ωB97M-V": {"on_each_member's_sign": {"agree": 3, "disagree": 0}, "on_each_pair's_order": {"agree": 3, "disagree": 0}, "mean_difference": 0.243, "mean_absolute_difference_as_percent_of_the_mean_size": 24.8, "mean_absolute_difference_in_changes_between_members_as_percent_of_their_mean_size": 1.9}, "r²SCAN-D4 against ωB97M-V": {"on_each_member's_sign": {"agree": 3, "disagree": 0}, "on_each_pair's_order": {"agree": 3, "disagree": 0}, "mean_difference": 0.18, "mean_absolute_difference_as_percent_of_the_mean_size": 18.4, "mean_absolute_difference_in_changes_between_members_as_percent_of_their_mean_size": 6.3}, "B2GP-PLYP-D3(BJ) against ωB97M-V": {"on_each_member's_sign": {"agree": 3, "disagree": 0}, "on_each_pair's_order": {"agree": 3, "disagree": 0}, "mean_difference": 0.08, "mean_absolute_difference_as_percent_of_the_mean_size": 8.2, "mean_absolute_difference_in_changes_between_members_as_percent_of_their_mean_size": 3.4}, "CCSD(T) against ωB97M-V": {"on_each_member's_sign": {"agree": 3, "disagree": 0}, "on_each_pair's_order": {"agree": 3, "disagree": 0}, "mean_difference": 0.05, "mean_absolute_difference_as_percent_of_the_mean_size": 5.1, "mean_absolute_difference_in_changes_between_members_as_percent_of_their_mean_size": 1.0}}}]}